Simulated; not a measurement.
{"formula": "Ta3WTe2S6", "space_group": "Imm2", "property": "plasma frequency and Fermi velocity", "method": {"name": "r²SCAN+rVV10", "program": "The DFT code and BoltzTraP2 26.3.1", "known_error": "In our tests on 28 metals, its plasma frequencies missed the measured ones by 13% in the median and were mostly too high, most of all in the magnets Fe and FeSn, at 1.7 and 2.6 times the measured."}, "notes": ["BoltzTraP2 interpolated the bands from 410 irreducible k-points. The sums over the Fermi surface are at 300 K, without spin–orbit coupling. The plasma frequency is Drude's, unscreened. All electrons are taken to have one mean free path λ, which isn't calculated. Correlations that make electrons heavier are left out."], "values": {"plasma_frequency_eV": 2.18, "rms_fermi_velocity_1e5_m_per_s": 2.69, "resistivity_times_mean_free_path_1e-16_ohm_m2": 29.7, "lowest_plasma_frequency_eV": 0.41, "highest_plasma_frequency_eV": 2.8, "resistivity_times_mean_free_path_along_best_axis_1e-16_ohm_m2": 17.5, "resistivity_times_mean_free_path_along_worst_axis_1e-16_ohm_m2": 926}, "structure": {"cell": {"a": 3.321, "b": 26.347, "c": 5.83}, "sites": [["Ta", "2a", 0, 0, 0], ["Ta", "4d", 0, 0.2506, 0.0037], ["W", "2b", 0, 0.5, 0.0064], ["Te", "4d", 0, 0.3272, 0.6748], ["S", "4d", 0, 0.0568, 0.3413], ["S", "4d", 0, 0.1941, 0.6704], ["S", "4d", 0, 0.4418, 0.3312]], "relaxed_in": "r²SCAN+rVV10", "starting_structure": "a calculated one, made by putting other elements into a structure from the Materials Project or the Crystallography Open Database and relaxing it with the learned potential PET-OMat"}, "ground_state": {"method": "r²SCAN+rVV10", "program": "dft", "energy_above_hull_meV_per_atom": 74, "magnetic_order": "none"}, "notes_on_the_results": {"notes": ["The plasma frequency is 2.80 eV along c, 2.50 along a and 0.41 along b, with a root mean square of 2.18. On their own k-mesh, these sums have 0.53 states per eV and atom at the Fermi level.", "The resistivity times λ is 17.5 × 10⁻¹⁶ Ω m² along c, 23.4 along a and 926 along b, with a harmonic mean of 29.7."]}, "run_times": {"this_property": ["r²SCAN+rVV10 single point with band energies, 5 runs (12 atoms, 192 k-points): from 12 s (bands at 73 k-points) to 37 s (bands at 320 k-points) on 16 vCPUs (AMD EPYC), summing to 2.3 min.", "BoltzTraP2, band interpolation and Boltzmann transport, 3 runs (12 atoms, 5 bands): from 2 s (73 irreducible k-points) to 3 s (410 irreducible k-points) on 4 vCPUs (AMD EPYC), summing to 7 s.", "Together these used 38 vCPU-minutes."]}}